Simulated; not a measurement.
{"formula": "Ca3B2N4", "space_group": "Pnnm", "property": "point defect", "of": {"defect": "Si on B's site", "site": ["B", "8h", 0.238, 0.0043, 0.2553]}, "method": {"name": "DD-RSH-CAM supercell at one k-point, with the atoms held where r²SCAN left them after a search in PBEsol, and corrected for its size", "program": "VASP 6.6.1, with our DFT code for the band gap and the permittivities, and pydefect 0.10.1 for the correction", "known_error": "Seventeen donors' levels were 0.19 eV from measured ones on average, but the six deeper than 0.1 eV were 0.4 off and the worst 1.7."}, "notes": ["Only the nearest neighbours are listed, so longer bonds may be left out.", "The remaining notes are on the crystal's structure and ground state.", "The gap in r²SCAN is typically 20 to 30% too narrow, by our tests."], "caution": "Some of these results are doubtful; see the notes after them.", "structure": {"cell": {"a": 7.354, "b": 10.429, "c": 10.191}, "sites": [["Ca", "2a", 0, 0, 0], ["Ca", "2b", 0, 0, 0.5], ["Ca", "2c", 0, 0.5, 0], ["Ca", "4g", 0.2471, 0.2416, 0], ["Ca", "8h", 0.0096, 0.7394, 0.2536], ["B", "4g", 0.259, 0.7399, 0], ["B", "8h", 0.238, 0.0043, 0.2553], ["N", "4g", 0.0773, 0.7457, 0], ["N", "4g", 0.4392, 0.728, 0], ["N", "8h", 0.2067, 0.1031, 0.1762], ["N", "8h", 0.2337, 0.4082, 0.1602]], "relaxed_in": "r²SCAN", "starting_structure": "a calculated one from the Alexandria database"}, "values": {"host_band_gap_eV": 4.49, "stable_charges": null, "transition_levels": [{"charges": "+1/-1", "above_valence_band_eV": null, "below_conduction_band_eV": null}]}, "ground_state": {"method": "r²SCAN", "program": "our DFT code", "energy_above_hull_meV_per_atom": 0, "magnetic_order": "none"}, "notes_on_the_results": {"notes": ["Charges from +1 to −1 were calculated, in a supercell of 108 atoms whose images lie 12.6 Å apart. There, at one mean-value k-point, away from Γ, VASP relaxed 13 defect structures with PBEsol, and then, with r²SCAN, the best at each charge that the defect held. A relaxation stops, often at its first step in the second functional, once it is predicted to gain under 4 meV more in the first or 8 meV in the second, and that gain is counted. One that runs out of steps may have up to 50 meV left. The size correction (after Kumagai and Oba) uses a static permittivity of 13.5 to 14.4 by axis. Of two sites it is on the one that is lowest at a charge of +1, by 1.49 eV in PBEsol. Its other charges were started only there, and on another site its levels may differ.", "VASP then ran DD-RSH-CAM on two of the defect's structures and on the perfect cell, with the atoms held. Those are the states that were stable in r²SCAN or might become so, and the hybrid hasn't tested any other charge. The valence-band top is the perfect cell's highest level, moved by r²SCAN's step from its k-point to the true top, and the gap of 4.5 eV is DD-RSH-CAM's by our DFT code. DD-RSH-CAM's share of exact exchange falls from 100% at short range to 25% at long range, which is the inverse of the crystal's electronic permittivity, and is half way between at 0.4 Å.", "As the Fermi level rises through the gap, the defect's charge seems to go from +1 to −1. (+1/−1) isn't settled: at a charge of 0, the search for a trapped electron found only one that has at most a quarter of its orbital on any one atom, and whose depth this method can't give. Such a carrier can still be a small polaron that one atom shares with its neighbours. By r²SCAN or r²SCAN+rVV10, with the self-interaction taken out, most that we examined had over two thirds of their orbital on seven atoms. Whatever that state's energy, the charges +1 and −1 cross 3.08 eV above the valence-band top and 1.41 eV below the conduction-band bottom, so the donor level is at least that deep. The charge of −1 may not be stable at all, since the state at a charge of 0 may lie lower.", "Counting from the valence-band top, the study from r²SCAN's energies, in HSE06's gap of 3.6 eV, has (+1/−1) unsettled at 2.34 eV.", "At a charge of +1, it has 3 N at 1.62 to 1.82 Å, where B had 2 N at 1.33 Å, and lies 0.7 Å off the site, and one N atom has moved 1.1 Å towards the defect's site. At a charge of −1, it has 2 N at 1.65 Å, where B had 2 N at 1.33 Å, and lies 0.5 Å off the site.", "Another form of this crystal is 3 meV per atom lower, so this one may be unstable to a distortion that this supercell can't hold."]}, "run_times": {"this_property": ["Our DFT code, r²SCAN DFPT permittivity and Born charges with their ground state (54 atoms, 24 k-points, further k-points of its own for the field's response): 72 s on 16 vCPUs (Intel Xeon).", "Our DFT code, RPA@r²SCAN dielectric matrix at one q-point with its ground state (54 atoms, 2 k-points, 3,260 empty bands, 100 eV screening cutoff): 7.8 min on 16 vCPUs (Intel Xeon).", "Our DFT code, DD-RSH-CAM single point (54 atoms, 3×3×3 k-mesh): 14 min on 32 vCPUs (Intel Xeon).", "Our DFT code, r²SCAN single point (54 atoms, 3×3×3 k-mesh): 15 s on 16 vCPUs (AMD EPYC).", "Our DFT code, HSE06 single point (54 atoms, 3×3×3 k-mesh): 4.8 min on 32 vCPUs (AMD EPYC).", "Our DFT code, r²SCAN single point with band energies (54 atoms, 36 k-points, bands at 4 k-points): 28 s on 16 vCPUs (AMD EPYC).", "Our DFT code, r²SCAN DFPT Γ-point phonons, permittivity and Born charges with their ground state (54 atoms, 24 k-points, further k-points of its own for the field's response): 4.8 min on 16 vCPUs (AMD EPYC).", "pydefect, finite-size charge corrections, 22 runs: 2 to 3 s each on 4 vCPUs, summing to 52 s.", "Its runs, timed or not, include those on the perfect crystal, and the semilocal search for the defect's structures."]}}